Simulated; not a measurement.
{"formula": "Cu3Ag", "space_group": "C2/m", "property": "electric field gradients and quadrupole couplings", "method": {"name": "r²SCAN", "program": "dft", "known_error": "In our tests on 74 crystals, 83 quadrupole couplings of various elements lay typically 10% from the measured ones, and within 25% four times in five, though small ones can be far off."}, "caution": "Some of these results are doubtful; see the notes after them.", "values": {"sites": null}, "structure": {"cell": {"a": 17.321, "b": 2.679, "c": 4.473, "beta": 89.18}, "sites": [["Cu", "4i", 0.0786, 0, 0.2416], ["Cu", "4i", 0.192, 0, 0.5829], ["Cu", "4i", 0.3075, 0, 0.9199], ["Ag", "4i", 0.4419, 0, 0.2569]], "relaxed_in": "r²SCAN", "starting_structure": "a calculated one from the Open Quantum Materials Database"}, "ground_state": {"method": "r²SCAN", "program": "dft", "energy_above_hull_meV_per_atom": 90, "magnetic_order": "none"}, "notes_on_the_results": {"notes": ["The gradients are for atoms at rest. Vzz is the tensor's principal value of largest size, in 10²¹ V/m², and η its asymmetry. C_Q is the size of eQVzz/h, for ⁶³Cu, which has spin 3/2 and Q = −220 mb (Stone, IAEA, INDC(NDS)-0833, 2021). A site's number counts its element's sites in the structure's order. None is given as a value, since a gradient at Cu didn't settle.", "The gradient at Cu1 didn't settle, since its Vzz of about −0.17 changes by 0.11 on a coarser mesh of k-points.", "At Cu2, Vzz = −0.51 towards a neighbouring Cu and η = 0.31, so ⁶³Cu has C_Q = 2.71 MHz and its NQR line at 1.38 MHz. A coarser mesh of k-points changes it by 22%.", "The gradient at Cu3 didn't settle, since its Vzz of about −0.38 changes by 0.13 on a coarser mesh of k-points.", "By Löwdin's projections, Cu2's d orbitals hold 9.82 electrons, and dxy + dx²−y² − (dxz + dyz)/2 − dz² is +0.01, with z along the axis of Vzz. These counts move charge from anions to cations, so they compare only between sites with like neighbours, and to about 0.03 electron. A positive imbalance makes Vzz more positive, but uneven p orbitals, which aren't counted, often outweigh it.", "Vzz at other sites: Ag +0.82.", "At another element's site that isn't called unsure, a coarser mesh of k-points may change the gradient by up to a quarter, or by 0.04 × 10²¹ V/m² where it is small.", "The remaining notes are on the crystal's structure and ground state.", "Another structure of this formula, one from OQMD in space group P4/nmm, lies 32 meV per atom below the crystal."]}, "run_times": {"this_property": ["r²SCAN single point with electric field gradients, 2 runs (8 atoms): 26 s (1,728 k-points) and 57 s (3,960 k-points) on 16 vCPUs (AMD EPYC).", "r²SCAN single point (8 atoms, 960 k-points): 23 s on 16 vCPUs (AMD EPYC).", "Together these used 28 vCPU-minutes."]}}